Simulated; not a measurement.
{"formula": "SrCa2Bi2", "space_group": "P-3m1", "property": "band gap", "method": {"name": "HSE06, without phonons or spin–orbit coupling, but for the values that name the coupling", "program": "dft", "known_error": "In our tests on 56 compounds of Tl, Pb or Bi, HSE06 without spin–orbit coupling missed the measured gap by 0.5 eV on average, and was usually too wide."}, "notes": ["The change that spin–orbit coupling makes to the gap is from HSE06 made self-consistent with it.", "In our tests on 16 gaps under 4 eV, HSE06 with the coupling was 0.2 eV narrower than measured on average, and it can be 1 eV narrower in an ionic crystal."], "structure": {"cell": {"a": 5.196, "c": 8.036}, "sites": [["Sr", "1a", 0, 0, 0], ["Ca", "2d", "1/3", "2/3", 0.3542], ["Bi", "2d", "1/3", "2/3", 0.765]], "relaxed_in": "r²SCAN+rVV10", "starting_structure": "a calculated one from the Alexandria database"}, "values": {"band_gap_eV": 1.44, "gap_type": "direct", "valence_top_at": "Γ", "conduction_bottom_at": "Γ", "least_direct_gap_eV": 1.44, "band_gap_with_spin_orbit_eV": 1.08, "least_direct_gap_with_spin_orbit_eV": 1.08}, "ground_state": {"method": "r²SCAN+rVV10", "program": "dft", "energy_above_hull_meV_per_atom": 0, "band_gap_eV": 1.42, "band_gap_with_spin_orbit_eV": 1.09, "magnetic_order": "none"}, "run_times": {"this_property": ["HSE06 single point with band energies (5 atoms, 108 k-points, bands at 3 k-points): 18 s on 16 vCPUs (AMD EPYC).", "HSE06 single point (5 atoms, 36 k-points): 6 s on 16 vCPUs (AMD EPYC).", "HSE06+SOC single point (5 atoms, 36 k-points): 33 s on 16 vCPUs (AMD EPYC).", "Together these used 15 vCPU-minutes."]}}